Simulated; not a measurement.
{"formula": "C22H18N4O6", "space_group": "P-1", "property": "band gap", "method": {"name": "HSE06, without phonons or spin–orbit coupling, but for the values that name the coupling", "program": "dft", "known_error": ""}, "notes": ["Coordinates of k are in the reciprocal axes of the conventional cell."], "values": {"band_gap_eV": 2.87, "gap_type": "indirect", "valence_top_at": "zone-boundary point k = (0.5, 0, 0)", "conduction_bottom_at": "zone-boundary point k = (0, 0, 0.5)", "least_direct_gap_eV": 3.13, "least_direct_gap_at": "zone-boundary point k = (0.5, 0, 0)", "band_gap_with_spin_orbit_eV": 2.87}, "structure": {"cell": {"a": 4.824, "b": 9.736, "c": 10.139, "alpha": 99.48, "beta": 102.98, "gamma": 89.82}, "sites": [["C", "2i", 0.0192, 0.4125, 0.265], ["C", "2i", 0.0454, 0.8628, 0.7057], ["C", "2i", 0.0618, 0.0052, 0.6952], ["C", "2i", 0.0782, 0.8982, 0.2315], ["C", "2i", 0.1196, 0.1761, 0.2056], ["C", "2i", 0.1467, 0.6191, 0.6479], ["C", "2i", 0.1833, 0.7563, 0.632], ["C", "2i", 0.2449, 0.9389, 0.1464], ["C", "2i", 0.2646, 0.0763, 0.1325], ["C", "2i", 0.362, 0.7924, 0.5444], ["C", "2i", 0.4787, 0.4301, 0.948], ["H", "2i", 0.0556, 0.5174, 0.2493], ["H", "2i", 0.0598, 0.7892, 0.2389], ["H", "2i", 0.1869, 0.0403, 0.6302], ["H", "2i", 0.2536, 0.5365, 0.5959], ["H", "2i", 0.2576, 0.339, 0.1237], ["H", "2i", 0.3593, 0.8604, 0.0928], ["H", "2i", 0.3879, 0.1107, 0.0662], ["H", "2i", 0.4445, 0.3231, 0.7112], ["H", "2i", 0.4465, 0.8986, 0.5577], ["O", "2i", 0.3831, 0.3259, 0.983], ["O", "2i", 0.4088, 0.2525, 0.6214], ["O", "2i", 0.4554, 0.5653, 0.1645], ["N", "2i", 0.1426, 0.3134, 0.1942], ["N", "2i", 0.4168, 0.6985, 0.4495]], "relaxed_in": "r²SCAN+rVV10", "starting_structure": "a measured one from the Crystallography Open Database"}, "ground_state": {"method": "r²SCAN+rVV10", "program": "dft", "energy_above_hull_meV_per_atom": 272, "band_gap_eV": 2.12, "magnetic_order": "none"}, "notes_on_the_results": {"notes": ["Spin–orbit coupling doesn't change the gap in r²SCAN on this structure, and so is taken not to change HSE06's.", "The remaining notes are on the crystal's structure and ground state.", "Its volume ends 6% smaller than in the measured structure from which it began. The calculation leaves out thermal and zero-point expansion."]}, "run_times": {"this_property": ["HSE06 single point with band energies (50 atoms, 30 k-points, bands at 7 k-points): 46 s on 32 vCPUs (Intel Xeon).", "r²SCAN single point, 2 runs (50 atoms): 7 s (24 k-points) and 10 s (90 k-points) on 16 vCPUs (AMD EPYC).", "r²SCAN single point with band energies, 2 runs (50 atoms, 24 k-points): 12 s (bands at 102 k-points) and 16 s (bands at 29 k-points) on 16 vCPUs (AMD EPYC).", "r²SCAN+SOC single point with band energies (50 atoms, 24 k-points, with a search for the band edges over many further k-points): 17 s on 16 vCPUs (AMD EPYC).", "Together these used 41 vCPU-minutes.", "Of these, the runs added for a study of the band edges with spin–orbit coupling (methods run: r²SCAN, r²SCAN+SOC) used 17 vCPU-minutes.", "A calculation may also rest on runs that weren't added for it."]}}